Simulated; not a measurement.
{"formula": "SiC", "space_group": "R3m", "property": "point defect", "of": {"defect": "Ni on Si's site", "site": ["Si", "3a", 0, 0, 0]}, "method": {"name": "r²SCAN supercell at one k-point, searched from several starting structures in PBEsol, corrected for its size, and set against HSE06's band edges", "program": "VASP 6.6.1, with our DFT code for the band edges and the permittivity, and pydefect 0.10.1 for the correction", "known_error": "Twenty-nine levels of Ti to Cu, nearly all in tetrahedral semiconductors, were 0.2 eV from measured ones on average, but both in gaps of over 3.5 eV were 0.8 too high; formation energies were 0.5 eV off for Schottky and Frenkel pairs, nearly all in halides, and a like calculation of neutral oxygen vacancies was 0.8 eV off."}, "notes": ["The remaining notes are on the crystal's structure and ground state.", "The gap in r²SCAN is typically 20 to 30% too narrow, by our tests."], "caution": "Some of these results are doubtful; see the notes after them.", "values": {"host_band_gap_eV": 2.85, "stable_charges": [2, 1, 0, -1, -2], "transition_levels": [{"charges": "+2/+1", "above_valence_band_eV": 0.32, "below_conduction_band_eV": 2.53}, {"charges": "+1/0", "above_valence_band_eV": 0.81, "below_conduction_band_eV": 2.04}, {"charges": "0/-1", "above_valence_band_eV": 1.35, "below_conduction_band_eV": 1.51}, {"charges": "-1/-2", "above_valence_band_eV": 2.66, "below_conduction_band_eV": 0.19}], "formation_energy_with_fermi_level_at_valence_band_top_eV": {"+2": 3.14, "+1": 3.47, "0": 4.28, "-1": 5.63, "-2": 8.29, "-3": 11.89}, "formation_energy_with_fermi_level_in_mid_gap_eV": 4.2, "growth_for_these_energies": {"favours_the_defect": "most", "chemical_potentials_from_elements_at_0_K_eV": {"Ni": -0.49, "Si": -0.6}, "in_equilibrium_with": ["elemental C", "solid Ni₂Si from the Materials Project"]}, "unpaired_electrons": {"+2": 0, "+1": 1, "0": 2, "-1": 3, "-2": 2}, "capture_of_a_carrier": {"charge_before": 0, "captures": "electron", "zero_phonon_line_eV": 1.51, "relaxation_energy_eV": 0.27, "mean_phonon_energy_meV": 86, "huang_rhys_factor": 3.1, "classical_barrier_to_nonradiative_capture_eV": 1.4, "emission_peak_if_radiative_eV": 1.23, "emission_width_at_300_K_eV": 0.37}}, "structure": {"cell": {"a": 3.078, "c": 37.775}, "sites": [["Si", "3a", 0, 0, 0], ["Si", "3a", 0, 0, 0.1334], ["Si", "3a", 0, 0, 0.2668], ["Si", "3a", 0, 0, 0.5334], ["Si", "3a", 0, 0, 0.7334], ["C", "3a", 0, 0, 0.05], ["C", "3a", 0, 0, 0.1833], ["C", "3a", 0, 0, 0.3167], ["C", "3a", 0, 0, 0.5835], ["C", "3a", 0, 0, 0.7835]], "relaxed_in": "r²SCAN", "starting_structure": "a calculated one from the Materials Project"}, "ground_state": {"method": "r²SCAN", "program": "our DFT code", "energy_above_hull_meV_per_atom": 0, "magnetic_order": "none"}, "notes_on_the_results": {"notes": ["Charges from +2 to −4 were calculated, in a supercell of 120 atoms whose images lie 10.7 Å apart. There, at one mean-value k-point, away from Γ, VASP relaxed 33 defect structures with PBEsol, and then, with r²SCAN, the best at each charge that the defect held. A relaxation stops, often at its first step in the second functional, once it is predicted to gain under 4 meV more in the first or 8 meV in the second, and that gain is counted. One that runs out of steps may have up to 50 meV left. The size correction (after Kumagai and Oba) uses a static permittivity of 9.8 to 10.3 by axis. Of three sites it is on the one that is lowest at a charge of −2, by 0.07 and 0.24 eV in PBEsol. Its other charges were started only there, and on another site its levels may differ. Of the five sites that Si has, only three were calculated.", "Aligned by the mean electrostatic potential, HSE06's valence-band top lies 0.49 eV below r²SCAN's, and its conduction-band bottom 0.03 eV above r²SCAN's, whose gap is 2.34 eV with the supercell's settings. Unless it is said below, a deep level stays put while those edges move, so its depth changes by that edge's shift.", "At a charge of −2, with two unpaired electrons and 80% of the atoms' spin on one Ni, it has 4 C at 2.00 Å, where Si had 4 C at 1.89 Å. At a charge of −1, with three unpaired electrons and 67% of the atoms' spin on one Ni, it has 4 C at 1.97 Å, where Si had 4 C at 1.89 Å. At a charge of 0, with two unpaired electrons and 67% of the atoms' spin on one Ni, it has 4 C at 1.95 Å, where Si had 4 C at 1.89 Å. At a charge of +1, with one unpaired electron and 64% of the atoms' spin on one Ni, it has 4 C at 1.92 Å, where Si had 4 C at 1.89 Å. At a charge of +2, it has 4 C at 1.91 Å, where Si had 4 C at 1.89 Å.", "At a charge of 0 the defect can capture an electron from the conduction-band bottom, which frees 1.51 eV. The atoms then move, by 0.6 amu^½ Å in mass-weighted distance, and give 0.27 eV to phonons, so the emission peaks at 1.23 eV. Of that relaxation, 0.09 eV is the correction for the cell's size, mostly for the ions' polarisation beyond it. The motion and its forces are only those within the cell. By the forces that set off that motion, the phonons' mean energy is 86 meV, and so the Huang–Rhys factor is 3.1. That makes the band 0.36 eV wide at half its height in the cold, and 0.37 eV at 300 K. The two states' parabolas cross 1.4 eV up, which is the classical barrier to capture without light. Any error in HSE06's gap passes into these energies. Stiff modes rule the phonons' mean energy, so the Huang–Rhys factor is a lower bound. This isn't the light of a transition within Ni's own d or f shells, which wasn't calculated. In our tests in GaN, this method's emission peaks were 0.15 to 0.9 eV too low.", "Where Ni has a partly filled d or f shell, its levels are less sure, since r²SCAN misplaces such a shell. That near the conduction-band bottom, and at so high a charge, (−1/−2) may not lie in the gap at all, given the error of the correction for the cell's size.", "With the Fermi level at the valence-band top, the formation energy is 16.08 eV at a charge of −4. By these runs that charge is never stable, and in a larger cell the defect may not keep it.", "The size correction reaches 1.7 eV, so the energy at a charge of −3 is less sure. The level (+2/+1) lies inside r²SCAN's own valence band, and would leave the gap if it moved with that edge to HSE06's. Only the nearest neighbours are listed, so longer bonds may be left out. HSE06 often makes so wide a gap too narrow, by a few tenths of an eV or, in the widest, by over 2 eV, so levels may lie further from one edge or both than is given, and one just inside the true gap may be missed. The edges' error also passes into the formation energies of charged states, and of those with a shallow or localised carrier.", "The remaining notes are on the crystal's structure and ground state.", "Another structure of this formula is level with the crystal within the error of its estimate. The estimate rests on a stored DFT result in VASP's r²SCAN, shifted by a fit to the scale of our DFT code's r²SCAN. Only the shift depends on a structure that a learned potential relaxed."]}, "run_times": {"this_property": ["Our DFT code, r²SCAN single point (10 atoms, 121 k-points): 5 s on 4 vCPUs (AMD EPYC).", "Our DFT code, HSE06 single point with band energies (10 atoms, 121 k-points, bands at 2 k-points): 2.6 min on 16 vCPUs (AMD EPYC).", "Our DFT code, r²SCAN single point with band energies (10 atoms, 200 k-points, bands at 4 k-points): 7 s on 4 vCPUs (AMD EPYC).", "Our DFT code, r²SCAN DFPT Γ-point phonons, permittivity and Born charges with their ground state (10 atoms, 121 k-points, 256-point k-mesh for the density and further k-points of its own for the field's response): 18 s on 16 vCPUs (AMD EPYC).", "pydefect, finite-size charge corrections, 36 runs: 2 to 3 s each on 4 vCPUs, summing to 84 s.", "Its runs, timed or not, include those on the perfect crystal, and any on an element, but not those behind its hull of competing phases."]}}